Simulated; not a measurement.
{"formula": "RbK2DyV2O8", "space_group": "P-3m1", "property": "refractive index and optical absorption", "method": {"name": "r²SCAN by independent particles, moved to HSE06's gap, without excitons, local fields, phonons or spin–orbit coupling", "program": "our DFT code", "known_error": "We have no test with 4f electrons held in the core, and in our tests on 54 other crystals with direct gaps over 1.2 eV, it missed the refractive index measured below the gap by 3% on average."}, "notes": ["The 4f electrons of Dy are held in the core, so every transition from or to them is missing, and the real crystal can absorb light below these onsets.", "The onsets share the error of HSE06's gap. In our tests on 35 oxides of early transition metals to which it gave over 4 eV, HSE06's gap was always wider than the measured one, mostly an edge of absorption, by 1.0 eV on average.", "Coordinates of k are in the reciprocal axes of the conventional cell.", "The remaining notes are on the crystal's structure and ground state.", "Dy is calculated as trivalent, with its 4f electrons held in the core, so their moment and levels are left out. Its PAW file is pslibrary's, regenerated with an added f projector that was set by agreement with VASP.", "The gap in r²SCAN is usually too narrow, but the 4f levels that are left out, above all Pr's and Tb's, can really lie inside a wide gap, and make the real one narrower still."], "values": {"refractive_index_at_long_wavelengths": 1.82, "electronic_permittivity": 3.33, "refractive_index_at_589_nm": 1.86, "refractive_index_at_589_nm_by_polarisation": {"across c": 1.84, "along c": 1.91}, "birefringence_at_long_wavelengths": 0.065, "birefringence_at_589_nm": 0.069, "abbe_number": 30, "onset_of_direct_absorption_at_1_per_μm_eV": 5.11, "onset_above_band_gap_eV": 0.13, "onset_of_direct_absorption_at_10_per_μm_eV": 5.39, "direct_absorption_at_589_nm_per_μm": 0, "efficiency_of_an_ideal_solar_cell_0.5_μm_thick_by_direct_absorption_percent": 0.0}, "structure": {"cell": {"a": 5.937, "c": 7.625}, "sites": [["Rb", "1a", 0, 0, 0], ["K", "2d", "1/3", "2/3", 0.3113], ["Dy", "1b", 0, 0, 0.5], ["V", "2d", "1/3", "2/3", 0.7551], ["O", "2d", "1/3", "2/3", 0.9712], ["O", "6i", 0.1756, 0.8244, 0.6748]], "relaxed_in": "r²SCAN", "starting_structure": "a calculated one from the Materials Project"}, "ground_state": {"method": "r²SCAN", "program": "our DFT code", "energy_above_hull_meV_per_atom": 0, "magnetic_order_without_4f_moments": "none"}, "notes_on_the_results": {"notes": ["Every transition is moved up by 1.19 eV, which makes the least direct gap 5.11 eV, as in HSE06. The band gap in HSE06 is 4.98 eV, and without phonons nothing is absorbed between the two.", "The transition across r²SCAN's least direct gap, at a point near k = (0.06, 0, 0.11), is weak: its Kane energy 2|p|²/m is 0.34 eV, as a mean over polarisations (0.17 across c and 0.68 along c). That is summed over the 2 transitions within about 0.03 eV of the lowest. The first transition at that point whose mean Kane energy is 1 eV or more lies 0.34 eV higher.", "Up to 12 eV, the mean ε₂, smoothed by 0.1 eV, has 5 peaks, of which the lowest in energy and the most prominent are 3.9 at 5.7 eV, 4.7 at 7.1 eV, 4.4 at 8.3 eV and 4.5 at 9.4 eV."]}, "run_times": {"this_property": ["Our DFT code, HSE06 single point with band energies (14 atoms, 36 k-points, bands at 4 k-points): 64 s on 16 vCPUs (Intel Xeon).", "Our DFT code, r²SCAN single point with independent-particle optics (14 atoms, 100 k-points, 119 bands, k·p interpolation between the k-points): 62 s on 4 vCPUs (Intel Xeon).", "Our DFT code, r²SCAN single point with independent-particle optics (14 atoms, 100 k-points, 1 k-point for the optics, 42 empty bands): 26 s on 4 vCPUs (Intel Xeon).", "Together these used 23 vCPU-minutes."]}}